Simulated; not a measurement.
{"property": "cleavage", "host": "Ag", "host_structure": "fcc", "plane": "(1 1 1)", "series": ["The cleavage of fcc Ag", "The cleavage of fcc crystals on (1 1 1)"], "definition": "The work of separation is the energy to part the crystal at a cut, per unit area, and so is the sum of the two new faces' energies. The rigid one moves the two sides apart with no atom relaxed, and the traction is its slope with the opening. The cut is the one with the lowest relaxed work that was found in the plane's own cell, and the lowest work also counts any wider cell that was searched. Griffith's toughness is the stress intensity at which a sharp mode-I crack on this plane releases the lowest work, by anisotropic elasticity in plane strain. It is given as a range over the directions of the crack's front. It leaves out lattice trapping and plastic flow, so a ductile metal's real toughness is far higher. The z axis is the plane's normal, so a slab's upper face is (1 1 1).", "method": "r²SCAN in VASP 6.6.1 (a patched build), on 7 atoms that are 16.6 Å thick, in a cell of 2.90 × 2.90 Å at 60°, with about 12.5 Å of vacuum once they're apart. The learned potential PET-MAD ranked 1 cut of the plane's own cell, and searched the lowest for other forms, in 32 relaxations from shakes and bursts of heat. It searched 1 doubled cell and the 2×2 one likewise, for reconstructions and stepped cuts, in 179 more. r²SCAN then relaxed the starts that are listed, and every value and structure here is DFT's. No atom was added or removed, and a reconstruction of a longer period would be missed. Proposed forms in which a layer peels off, or a whole dense plane of a clean face slides onto other sites, were left out, since in a metastable crystal they begin another phase. The slab's middle, with 1 of its atoms, was held as in the crystal. The rest was relaxed on 192 k-points, and the energy is on 507 k-points, with Methfessel–Paxton smearing of 0.3 eV and, where its faces differ, a dipole correction. A relaxation had that only if the slab has a gap and its two vacuum levels differ by over 1 eV. The closed cell has the same points in the plane, and its cut was opened by lengthening its third vector, with fewer points along that as it opens, which can move the curve's tail by up to 3% of the work. All values are from plane waves to 600 eV and the PAW dataset Ag_sv_GW. Stresses were corrected for the basis's Pulay stress. The clean cells were run without spin. PBEsol, RPBE and r²SCAN+rVV10 repeated the key energies, and the traction at r²SCAN's peak, as single points on its structures, strained to their own lattices, but for r²SCAN+rVV10, which is on r²SCAN's. The other functionals had the starting moments of r²SCAN's magnetic states, and tried no others. Bader's charges are from critic2. Neighbours are listed out to 3.54 Å, or to 1.22 times the nearest one's distance if that is more, and gaps are those on the k-mesh. There is no spin–orbit coupling, zero-point motion or temperature.", "known_errors": "The main method missed its check against published measurements, most of them taken from abstracts or at second hand: Griffith's toughness was off by 64% (1.3 MPa√m) at the median of 12 measured planes of metallic crystals, and too low in 9, as plastic flow adds to the real one, and the order was right in 60% of the pairs whose measurements differ by over 30%. The plane of lowest toughness was one that is seen to cleave most readily in 36 of 47 crystals. In a sample of planes, a finer k-mesh or a thicker slab moved the work by under 1%, but by 3% where a face reconstructs deeply. Single points in a second code, our DFT code, on the same structures gave most works within 2%, and all within about 4%. With dispersion a slab still attracts its images: twice the vacuum raised such functionals' works by up to 0.013 J/m², which is 3% of a layered crystal's. A harder search of the wider cells was then added wherever a wider form competes, except in metallic elements, but such a plane may have a still lower one. The traction is that of the cut of the lowest rigid work, and on the learned potential another cut's peak is over 10% lower in 4% of planes.", "rigid_work_of_separation_J_per_m2": {"r2SCAN": 1.841, "PBEsol": 2.03, "RPBE": 1.114, "r2SCAN+rVV10": 2.37}, "relaxed_work_of_separation_J_per_m2": {"r2SCAN": 1.838, "PBEsol": 2.03, "RPBE": 1.112, "r2SCAN+rVV10": 2.36}, "agreement_on_the_lowest_work": "The methods span 1.25 J/m², or 68% of their mean size.", "peak_traction_GPa": {"r2SCAN": 12.0, "PBEsol": 14.2, "RPBE": 8.53, "r2SCAN+rVV10": 13.8}, "agreement_on_the_traction": "The methods span 5.67 GPa, or 47% of their mean size.", "opening_at_the_peak_r2SCAN_ang": 0.51, "Griffith_toughness_r2SCAN_MPa_sqrt_m": [0.403, 0.416], "stiffness_along_the_normal_r2SCAN_GPa": 158, "cut": {"bonds_broken_in_the_cell": "3 Ag–Ag of 2.90 Å", "outermost_atoms": "1 Ag on both faces", "gap_between_its_atomic_planes_ang": 2.37, "bonds_broken_per_nm2": 41.1, "rigid_work_per_broken_bond_r2SCAN_eV": 0.28}, "perfect_crystal_r2SCAN": {"space_group": "Fm-3m (225)", "conventional_cell_to_which_the_indices_refer": {"a_ang": 4.106}, "atoms": [{"element": "Ag", "neighbours_ang": "12 Ag at 2.903", "bader_charge_e": 0.0}]}, "rigid_opening_r2SCAN": {"columns": ["opening_ang", "energy_J_per_m2", "traction_GPa"], "rows": ["0 | 0.0 | 0.03", "0.15 | 0.061 | 7.21", "0.3 | 0.199 | 10.7", "0.45 | 0.373 | 11.9", "0.51 | 0.445 | 12.0", "0.6 | 0.553 | 11.8", "0.8 | 0.781 | 10.8", "1.05 | 1.028 | 8.93", "1.4 | 1.295 | 6.34", "1.9 | 1.542 | 3.7", "2.6 | 1.722 | 1.6", "3.6 | 1.812 | 0.38", "apart | 1.841 | –"]}, "starts_on_the_coarser_mesh_r2SCAN": [{"start": "the rigid cut", "work_J_per_m2": 1.84, "ended": "as the one given"}, {"start": "a shake of the best", "work_J_per_m2": 1.84}], "relaxed_slab_r2SCAN": {"work_function_eV": 4.38, "outermost_atoms_of_either_face": [{"element": "Ag", "depth_ang": 0.0, "moved_outwards_ang": -0.02, "moved_sideways_ang": 0.0, "neighbours_ang": "9 Ag at 2.900", "bader_charge_e": -0.02}, {"element": "Ag", "depth_ang": 2.36, "moved_outwards_ang": -0.01, "moved_sideways_ang": 0.0, "neighbours_ang": "6 Ag at 2.893, 6 Ag at 2.903", "bader_charge_e": 0.02}], "structure": {"cell_ang": [[2.903, 0.0, 0.0], [1.452, 2.514, 0.0], [0.0, 0.0, 26.7]], "atoms_ang": ["Ag 1.452 0.838 6.275", "Ag 2.903 1.676 8.634", "Ag 4.355 2.514 10.991", "Ag 5.807 3.353 13.362", "Ag 7.259 4.191 15.732", "Ag 8.710 5.029 18.090", "Ag 10.162 5.867 20.449"]}}, "run_times": ["r²SCAN relaxation of the crystal, in VASP (1 atoms): 276 s on 16 vCPUs (AMD EPYC).", "a search of cuts and their faces on the learned potential PET-MAD (7 atoms): 54 s on 16 vCPUs (AMD EPYC).", "r²SCAN relaxation of a slab, in VASP (7 atoms): 272 s on 16 vCPUs (AMD EPYC).", "r²SCAN relaxation of a slab, from a shake, in VASP (7 atoms): 2,383 s on 16 vCPUs (AMD EPYC).", "r²SCAN single point of the closed cell, in VASP (7 atoms): 615 s on 16 vCPUs (AMD EPYC).", "r²SCAN single point of a slab, in VASP, 2 runs (7 atoms): 176 to 283 s each on 16 vCPUs (AMD EPYC).", "r²SCAN single point of a partly opened cut, in VASP, 11 runs (7 atoms): 349 to 1,060 s each on 16 vCPUs (AMD EPYC, Intel Xeon).", "PBEsol relaxation of the crystal, in VASP (1 atoms): 75 s on 16 vCPUs (AMD EPYC).", "PBEsol single point of the closed cell, in VASP (7 atoms): 234 s on 16 vCPUs (AMD EPYC).", "PBEsol single point of a slab, in VASP, 2 runs (7 atoms): 124 to 127 s each on 16 vCPUs (AMD EPYC).", "PBEsol single point of a partly opened cut, in VASP (7 atoms): 382 s on 16 vCPUs (AMD EPYC).", "RPBE relaxation of the crystal, in VASP (1 atoms): 79 s on 16 vCPUs (AMD EPYC).", "RPBE single point of the closed cell, in VASP (7 atoms): 291 s on 16 vCPUs (AMD EPYC).", "RPBE single point of a slab, in VASP, 2 runs (7 atoms): 151 s each on 16 vCPUs (AMD EPYC).", "RPBE single point of a partly opened cut, in VASP (7 atoms): 422 s on 16 vCPUs (AMD EPYC).", "r²SCAN+rVV10 single point of the closed cell, in VASP (7 atoms): 782 s on 16 vCPUs (AMD EPYC).", "r²SCAN+rVV10 single point of a slab, in VASP, 2 runs (7 atoms): 227 to 394 s each on 16 vCPUs (AMD EPYC).", "r²SCAN+rVV10 single point of a partly opened cut, in VASP (7 atoms): 832 s on 16 vCPUs (AMD EPYC).", "a search of faces in a wider cell on the learned potential PET-MAD, 2 runs (14 to 28 atoms): 110 to 301 s each on 16 vCPUs (AMD EPYC, Intel Xeon).", "r²SCAN phonons and stiffness of the unstrained crystal, in VASP (32 atoms): 4,095 s on 32 vCPUs (AMD EPYC)."]}